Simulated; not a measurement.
{"formula": "Ga4SnSe7", "space_group": "Pc", "property": "relaxed structure and ground state", "method": {"name": "PBEsol", "program": "VASP 6.6.1", "in_general": "The crystal is relaxed with density functional theory in VASP, a plane-wave PAW code, using PBEsol, a GGA functional, with spin. DFT starts from a learned potential's guess (PET-MAD or PET-OMat) where that lies near the starting structure, and from the starting structure too where the guess goes far. A few collinear magnetic orders are tried wherever a moment survives, and the relaxation keeps the starting symmetry unless such an order lowers it. All this is at 0 K, for perfectly ordered crystals, without zero-point energy, spin–orbit coupling, a Hubbard U or long-range dispersion forces. VASP gives the energies, forces and stresses, and our own optimiser moves the atoms and the cell, with the stress corrected for the finite cutoff."}, "structure": {"cell": {"a": 7.572, "b": 6.669, "c": 13.039, "beta": 107.02}, "sites": [["Ga", "2a", 0, 0.0622, 0], ["Ga", "2a", 0.2512, 0.4241, 0.506], ["Ga", "2a", 0.3736, 0.2468, 0.2411], ["Ga", "2a", 0.5027, 0.0718, 0.0019], ["Sn", "2a", 0.8417, 0.3658, 0.1931], ["Se", "2a", 0.0912, 0.0568, 0.1945], ["Se", "2a", 0.2096, 0.2436, 0.9199], ["Se", "2a", 0.3895, 0.4131, 0.6939], ["Se", "2a", 0.4916, 0.2706, 0.4379], ["Se", "2a", 0.6103, 0.0463, 0.1964], ["Se", "2a", 0.7286, 0.2721, 0.9539], ["Se", "2a", 0.952, 0.276, 0.4341]], "relaxed_in": "PBEsol", "starting_structure": "a measured one from the Crystallography Open Database", "before_relaxation": {"space_group": "Pc", "cell": {"a": 7.577, "b": 6.666, "c": 13.023, "beta": 106.68}, "sites": [["Ga", "2a", 0, 0.0616, 0], ["Ga", "2a", 0.2491, 0.4235, 0.5075], ["Ga", "2a", 0.3723, 0.2482, 0.2421], ["Ga", "2a", 0.5039, 0.0732, 0.0023], ["Sn", "2a", 0.8464, 0.3718, 0.1912], ["Se", "2a", 0.09, 0.0601, 0.1941], ["Se", "2a", 0.2121, 0.2449, 0.9241], ["Se", "2a", 0.3688, 0.412, 0.6948], ["Se", "2a", 0.4854, 0.2689, 0.439], ["Se", "2a", 0.6092, 0.056, 0.1958], ["Se", "2a", 0.7288, 0.2666, 0.9505], ["Se", "2a", 0.9546, 0.2755, 0.4351]]}}, "values": {"volume_Å3_per_atom": 26.23, "density_g_per_cm3": 5.01, "formation_energy_eV_per_atom": -0.541, "band_gap_eV": 1.64, "least_direct_gap_eV": 1.7, "magnetic_order": "none"}, "measured": ["Measured at an unlisted temperature: a = 7.577 Å, b = 6.666 Å, c = 13.023 Å and β = 106.68° (Luo et al., Chemistry of Materials, 2014; COD 4001921). The relaxed volume is 0.1% smaller. In the measured cell, the relaxed fractional coordinates put every atom within 0.15 Å of its measured place."], "notes_on_the_results": {"notes": ["Relaxed Ga₄SnSe₇: space group Pc, 24 atoms in the primitive cell, 26.23 Å³ per atom, 5.01 g/cm³", "Neighbours: Ga1, Ga2, Ga3 and Ga4 have 4 Se at 2.36 to 2.47 Å [GaSe₄ tetrahedron, angles 100 to 123°]. Sn has 4 Se at 2.77 to 3.06 Å [SnSe₄, all to one side, with angles of 79, 81, 82 and 157°]. Se1, Se5, Se6 and Se7 have 2 Ga at 2.39 to 2.44 Å (100 to 103° apart) and 1 Sn at 2.77 to 3.06 Å. Se2 and Se4 have 3 Ga at 2.42 to 2.47 Å. Se3 has 2 Ga at 2.36 and 2.37 Å (101° apart). The shortest Ga–Sn distance is 3.59 Å and Ga–Ga 3.66 Å.", "Formation energy: −0.541 eV per atom, from α-Ga (space group Cmce), white Sn (space group I4_1/amd; PBEsol puts this form 30 meV per atom lower than grey Sn) and trigonal Se (space group P3_121).", "Magnetism: no moments survive from a start with parallel spins.", "Band gap (PBEsol): 1.64 eV, indirect, from the zone-boundary point k = (0.5, 0, 0) to Γ. The least direct gap is 1.70 eV, at Γ. Here k is in the reciprocal axes of the conventional cell."]}, "run_times": {"this_calculation": ["The learned potential PET-MAD, first guess at the structure, which DFT may not use (24 atoms): 11 s on 4 vCPUs (AMD EPYC).", "VASP, PBEsol single point, 2 runs (24 atoms): 92 s (12 k-points, spin-polarised, light settings) and 2.2 min (36 k-points) on 32 vCPUs (AMD EPYC).", "The learned potential PET-OMat, finite-difference Hessian to precondition DFT's relaxation (24 atoms): 10 s on 4 vCPUs (AMD EPYC).", "VASP, PBEsol relaxation (24 atoms, 12 k-points, 5 steps): 4.5 min on 32 vCPUs (AMD EPYC).", "VASP, PBEsol single point with band energies (24 atoms, 18 k-points, bands at 90 k-points): 5.2 min on 32 vCPUs (AMD EPYC).", "Together these used 7.2 vCPU-hours."]}}